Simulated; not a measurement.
{"formula": "Y5Bi4As", "space_group": "I4/mmm", "property": "optical response and colour of a metal", "method": {"name": "r²SCAN+rVV10", "program": "dft", "known_error": "In our tests on 21 metals, its reflectance near 633 nm missed the measured one by 4 percentage points in the median, but by 19 to 28 in copper, TiN and AuAl₂, and in an earlier test by 38 in VN."}, "notes": ["The spectrum is that of independent particles, without local fields or spin–orbit coupling. The free electrons' damping isn't calculated, but taken as 0.1 eV. The transitions between bands are smeared by 0.1 eV, and their lifetimes, which would smooth peaks and dips, are left out.", "A reflectance is a flat surface's at normal incidence, and the colour is that of its mirror reflection in daylight. They and ε are means over polarisations. The film is free-standing and has that mean ε, and the sunlight is AM1.5G. The sphere is far smaller than the wavelength, and a value for a range is a mean over photon energy. The dip is the lowest clear local minimum from 390 to 750 nm, and its place is only rough.", "The lowest plasmon is taken as the first energy at which ε₁ rises through zero with an ε₂ under 2, or under 5 if that zero is sharp. The strongest peak of energy loss can lie far higher. Over 8 eV ε₁ often grazes zero, so the plasmon can be many eV wide, and another zero could have counted. Its energy hasn't been tested against measurement."], "structure": {"cell": {"a": 4.389, "c": 30.969}, "sites": [["Y", "2a", 0, 0, 0], ["Y", "4e", 0, 0, 0.2006], ["Y", "4e", 0, 0, 0.4068], ["Bi", "4e", 0, 0, 0.0993], ["Bi", "4e", 0, 0, 0.3025], ["As", "2b", 0, 0, 0.5]], "relaxed_in": "r²SCAN+rVV10", "starting_structure": "a calculated one from the Alexandria database"}, "values": {"unscreened_plasma_energy_of_free_electrons_eV": 1.86, "polarisation_of_plasmon_and_onset": "none, as they are those of the mean ε", "lowest_plasmon_eV": 15.12, "interband_onset_eV": null, "reflectance_percent": {"450 nm": 40, "550 nm": 41, "633 nm": 40, "650 nm": 40}, "permittivity_at_633_nm": {"ε1": 9.2, "ε2": 12}, "dip_in_reflectance": {"wavelength_nm": 610, "reflectance_percent": 39}, "interband_ε2": {"0.5 eV": 8.0, "0.75 eV": 2.7, "1 eV": 7.4, "1.25 eV": 14, "1.5 eV": 13, "2 eV": 12, "3 eV": 12, "5 eV": 9.4}, "colour_CIELAB": {"L*": 70, "a*": -1, "b*": 1, "C*": 2}, "sunlight_absorbed_by_an_opaque_piece_percent": 60, "daylight_through_a_10_nm_film_percent": 33, "width_of_hyperbolic_range_eV": 0.0, "absorption_of_a_small_sphere_in_water_um2_per_um3": {"400 to 700 nm": 12, "700 to 1350 nm": 4.2}, "mean_interband_ε2_from_800_to_2500_nm": 8.8}, "ground_state": {"method": "r²SCAN+rVV10", "program": "dft", "energy_above_hull_meV_per_atom": 36, "magnetic_order": "none"}, "notes_on_the_results": {"notes": ["The free electrons' plasma energy is 1.86 eV (1.8 across c and 1.9 along c). The mean ε₁ first rises through zero at 0.58 eV, but with an ε₂ of 6.8 that is too damped to count as a plasmon. The lowest zero that is sharp, or has little loss, is the plasmon at 15.12 eV.", "Up to 8 eV, the mean ε₂ of the transitions between bands has a local peak of 14 at 1.3 eV. It is already over 1 at 0.3 eV, the lowest energy that is looked at, so no onset is given. A clear window, in which it stays under 1 just above the plasmon, is looked for only where the plasmon lies under 5 eV.", "Between 0.5 and 5 eV, a small sphere of it in water absorbs with its most prominent peak at 0.56 eV, where its cross-section for each volume is 6.9 μm² per μm³ and ε is −2.1 + 8.2i for the polarisation that absorbs most. By 5 eV that cross-section has risen further, to 56. The sphere's plasmon needs ε₁ near −3.5 and a small ε₂.", "The remaining notes are on the crystal's structure and ground state.", "Spin–orbit coupling takes the ground state's density of states at the Fermi level from 0.11 to 0.15 per eV per atom."]}, "run_times": {"this_property": ["r²SCAN+rVV10 single point with independent-particle optics (10 atoms, 200 k-points, 172 bands, k·p interpolation between the k-points): 97 s on 4 vCPUs (AMD EPYC)."]}}